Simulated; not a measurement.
{"formula": "RbKRhCl6", "space_group": "P312", "property": "band gap", "method": {"name": "HSE06, without phonons or spin–orbit coupling", "program": "dft", "known_error": "In our one test on a magnet of a 4d or 5d metal HSE06's gap was about 2 eV wider than the measured one, and in 44 magnetic insulators of 3d metals it missed by 0.7 eV on average."}, "notes": ["Whether the gap is direct is judged in the zone of the magnetic cell, which is twice as large as the crystal's primitive cell and folds its bands.", "An atomic sphere holds only a third to three quarters of a 4d or 5d ion's spin.", "The remaining notes are on the crystal's structure and ground state.", "r²SCAN+rVV10 can choose the wrong magnetic order, or give one to a crystal that really has none."], "caution": "The crystal's structure or ground state is in some doubt; see the notes after the results.", "values": {"band_gap_eV": 1.5, "gap_type": "direct", "least_direct_gap_eV": 1.5, "sizes_of_the_largest_moments_within_atomic_spheres_μB": {"Rh": 0.67}}, "structure": {"cell": {"a": 7.33, "c": 6.097}, "sites": [["Rb", "1a", 0, 0, 0], ["K", "1d", "1/3", "2/3", 0.5], ["Rh", "1f", "2/3", "1/3", 0.5], ["Cl", "6l", 0.4088, 0.0739, 0.721]], "relaxed_in": "r²SCAN+rVV10", "starting_structure": "a calculated one from the Alexandria database"}, "ground_state": {"method": "r²SCAN+rVV10", "program": "dft", "energy_above_hull_meV_per_atom": 124, "band_gap_eV": 0.27, "magnetic_order": "antiferromagnetic"}, "notes_on_the_results": {"notes": ["The remaining notes are on the crystal's structure and ground state.", "The ground state leaves out spin–orbit coupling, which is strong on Rh, and can change or remove the moments, and with them the order and any gap."]}, "run_times": {"this_property": ["HSE06 single point with band energies, 2 runs (18 atoms, 18 k-points, spin-polarised): 55 s (bands at 4 k-points) and 66 s (bands at 5 k-points) on 32 vCPUs (Intel Xeon)."]}}